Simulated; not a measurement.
{"formula": "Mg2VN3", "space_group": "Cmc2_1", "property": "point defect", "of": {"defect": "interstitial N"}, "method": {"name": "r²SCAN supercell at one k-point, searched from several starting structures in PBEsol, corrected for its size, and set against HSE06's band edges", "program": "VASP 6.6.1, with our DFT code for the band edges and the permittivity, and pydefect 0.10.1 for the correction"}, "notes": ["Charges from +1 to −3 were calculated, in a supercell of 72 atoms whose images lie 9.8 Å apart. There, at one mean-value k-point, away from Γ, VASP relaxed 16 defect structures with PBEsol, and then, with r²SCAN, the best at each charge that the defect held. A relaxation stops, often at its first step in the second functional, once it is predicted to gain under 4 meV more in the first or 8 meV in the second, and that gain is counted. One that runs out of steps may have up to 50 meV left. The size correction (after Kumagai and Oba) uses a static permittivity of 10.4 to 14.4 by axis.", "N₂ is taken as no richer than at 1000 K and 1 bar, and all else is at 0 K.", "The remaining notes are on the crystal's structure and ground state.", "The gap in r²SCAN is typically 20 to 30% too narrow, by our tests."], "caution": "Some of these results are doubtful; see the notes after them.", "values": {"host_band_gap_eV": 3.06, "stable_charges": null, "transition_levels": [{"charges": "+1/0", "above_valence_band_eV": 0.8, "below_conduction_band_eV": 2.25}, {"charges": "0/-1", "above_valence_band_eV": 2.43, "below_conduction_band_eV": 0.62}], "formation_energy_with_fermi_level_at_valence_band_top_eV": {"+1": 2.57, "0": 3.38, "-1": 5.81}, "formation_energy_with_fermi_level_in_mid_gap_eV": 3.38, "growth_for_these_energies": {"favours_the_defect": "most", "chemical_potentials_from_elements_at_0_K_eV": {"N": -1.03}, "in_equilibrium_with": ["N₂ gas at 1000 K and 1 bar"]}, "opposite_growth": {"chemical_potentials_from_elements_at_0_K_eV": {"N": -1.77}, "in_equilibrium_with": ["solid Mg₃N₂ from the Materials Project", "solid VN from the Materials Project"], "adds_to_formation_energy_eV": 0.74}, "unpaired_electrons": {"+1": 0, "0": 1, "-1": 0}, "capture_of_a_carrier": {"charge_before": 1, "captures": "electron", "zero_phonon_line_eV": 2.25, "relaxation_energy_eV": 1.12, "mean_phonon_energy_meV": null, "huang_rhys_factor": null, "classical_barrier_to_nonradiative_capture_eV": null, "emission_peak_if_radiative_eV": 1.14, "emission_width_at_300_K_eV": 0.75}}, "structure": {"cell": {"a": 9.849, "b": 5.788, "c": 5.05}, "sites": [["Mg", "8b", 0.1648, 0.1661, 0], ["V", "4a", 0, 0.3361, 0.4943], ["N", "4a", 0, 0.3641, 0.1296], ["N", "8b", 0.1484, 0.1839, 0.5824]], "relaxed_in": "r²SCAN", "starting_structure": "a calculated one from the Materials Project"}, "ground_state": {"method": "r²SCAN", "program": "our DFT code", "energy_above_hull_meV_per_atom": 0, "magnetic_order": "none"}, "notes_on_the_results": {"notes": ["Aligned by the mean electrostatic potential, HSE06's valence-band top lies 0.51 eV below r²SCAN's, and its conduction-band bottom 0.38 eV above r²SCAN's, whose gap is 2.17 eV with the supercell's settings. Unless it is said below, a deep level stays put while those edges move, so its depth changes by that edge's shift.", "At a charge of −1, it has 1 N at 1.42 Å, and one N atom has moved 0.7 Å away from it. At a charge of 0, with one unpaired electron and 77% of the atoms' spin on two N, it has 1 N at 1.35 Å. At a charge of +1, it has 1 N at 1.23 Å, and one V atom has moved 0.7 Å away from it.", "From its element at 0 K, whatever else that would form, it costs 1.03 eV less.", "At a charge of +1 the defect can capture an electron from the conduction-band bottom, which frees 2.25 eV. The atoms then rearrange, by 16.5 amu^½ Å in mass-weighted distance, and give 1.12 eV to phonons, so the emission peaks at 1.14 eV. Of that relaxation, 0.19 eV is the correction for the cell's size, mostly for the ions' polarisation beyond it. The motion and its forces are only those within the cell. An atom moves by 1.5 Å or more, so that distance is too long if a like site lies nearer. By the forces that set off that motion, the phonons' mean energy is 85 meV, and so the Huang–Rhys factor is 13. That makes the band 0.73 eV wide at half its height in the cold, and 0.75 eV at 300 K. The two states' parabolas cross 0.29 eV up, which is the classical barrier to capture without light. Any error in HSE06's gap passes into these energies. One pair of parabolas doesn't describe so long a move, so the phonons' energy, the Huang–Rhys factor and the barrier can't be trusted. In our tests in GaN, this method's emission peaks were 0.15 to 0.9 eV too low.", "A separate search, for the crystal's doping limits, found this defect lower, with a formation energy at the valence-band top of 1.72 eV at a charge of +3 and 2.35 eV at +2. So which charges are stable isn't settled, nor is any level or energy that this undercuts.", "These numbers aren't settled, and are only for information. The charges that came out stable are +1, 0 and −1.", "With the Fermi level at the valence-band top, the formation energy is 10.94 eV at a charge of −2 and 13.34 eV at −3. By these runs those charges are never stable, and in a larger cell the defect may not keep them.", "Each charge's spin was chosen at a k-point that splits degenerate levels, and in PBEsol unless another came close there, so a higher one may be the true one. Only its likeliest places were calculated, so a lower one may have been missed. Only the nearest neighbours are listed, so longer bonds may be left out. HSE06 often makes so wide a gap too narrow, by a few tenths of an eV or, in the widest, by over 2 eV, so levels may lie further from one edge or both than is given, and one just inside the true gap may be missed. The edges' error also passes into the formation energies of charged states, and of those with a shallow or localised carrier."], "on_the_method": {"known_error": "This sort of defect wasn't checked systematically, but donors' levels deeper than 0.1 eV were 0.4 eV from measured ones on average, and anion vacancies' 0.6 eV; formation energies were 0.5 eV off for Schottky and Frenkel pairs, nearly all in halides, and a like calculation of neutral oxygen vacancies was 0.8 eV off."}}, "run_times": {"this_property": ["Our DFT code, r²SCAN single point (12 atoms, 72 k-points): 5 s on 4 vCPUs (Intel Xeon 6975P-C).", "Our DFT code, HSE06 single point with band energies (12 atoms, 64 k-points, bands at 4 k-points): 47 s on 16 vCPUs (Intel Xeon).", "Our DFT code, r²SCAN single point with band energies (12 atoms, 126 k-points, bands at 4 k-points): 15 s on 4 vCPUs (Intel Xeon).", "Our DFT code, r²SCAN DFPT Γ-point phonons, permittivity and Born charges with their ground state (12 atoms, 96 k-points, further k-points of its own for the field's response): 87 s on 4 vCPUs (Intel Xeon Platinum 8175M).", "pydefect, finite-size charge corrections, 24 runs: 2 to 3 s each on 4 vCPUs (AMD EPYC), summing to 54 s.", "Its runs, timed or not, include those on the perfect crystal, and any on an element, but not those behind its hull of competing phases."]}}